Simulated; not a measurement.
{"film": "amorphous In–Zn oxide (In:Zn = 1:2)", "defect": "an oxygen vacancy", "method": "Plane-wave PAW DFT in VASP 6.6.1, with the potentials In_d, Ga_d_GW, Zn, O and H, at 450 eV, in a periodic amorphous cell of about 72 metal atoms, made self-consistent at the one k-point (¼, ¼, ¼). Each run begins with a rough one in PBEsol, which in a charged cell gives a BRMIX warning, as it starts from neutral atoms. Every run is a single point at a structure that r²SCAN relaxed in our DFT code, in a cell that a learned potential had quenched. A defect's structure is a minimum from a search about one site. It needn't be the lowest there, nor its charge the stable one. The cell has one defect for about 100 O, and a uniform background cancels any charge. Its O are matched to the perfect film's by the least movement, which also names any vacant site, and a distance from the defect is from the nearest of that site and its H. r²SCAN and LAK are meta-GGAs, and HSE06 is a screened hybrid. A shift is a core electron's binding energy, as XPS sees it, less its element's mean in the perfect cell. An initial-state shift has no hole, and is that of the depth of r²SCAN's 1s level, for the metals too. A shift with the hole comes from the cost in total energy of taking an electron from one atom's O 1s, In 3d, Ga 2p or Zn 2p shell and out of the cell, while the valence electrons relax, without spin, and the atoms and the other core electrons are held. That cost less the 1s level's depth is set against its mean over eight O, or two atoms of that metal, drawn at random from the perfect cell, and the difference is added to the initial-state shift. A defect's cell is aligned with the perfect one on the levels of the half of the atoms that lie furthest from the defect. The atoms described are any hydroxyl's O, the nearest metal to any H on metal and, where electrons are trapped, the nearby metal or pair of metals whose spheres gain most s electrons in r²SCAN. Beside an H, those must also match the metals that hold the electrons in our DFT code. If that leaves no O or no metal, the most changed one is added, which is that within 4 Å whose 1s level the defect moves most, up or down. In, Ga and Zn count as bonded to O within 2.65, 2.35 and 2.5 Å, and to H within 2.45, 2.2 and 2.25, and H to O within 1.3.", "film's_making": "The film is modelled by 7 cubic, periodic and stoichiometric cells of 156 atoms, with no surface and no hydrogen of their own. A learned potential cooled each from a melt, at 10 K/ps from 1,900 to 700 K, at no pressure. 1 more of this film's cells was dropped for beginning to crystallise. r²SCAN relaxed the cells to zero pressure, though a cube keeps a shear stress of about 1 GPa, and aged them: it put a vacancy (neutral, and +2) or a proton at each O, or a hydride beside each metal atom, relaxed, undid that and relaxed again, and kept any form that was over 0.04 eV lower with no O–O or metal–metal bond. A wider search can still find lower ones. A sputtered or ALD film isn't made so, and its structure may differ.", "known_errors": "An initial-state shift can have the wrong sign beside a defect: in our first 450 or so defects, r²SCAN's hole added 0.4 to 1.0 eV at a hydroxyl, and took 0.3 to 1.0 eV from a metal with trapped electrons, 0.2 ± 0.1 from a hydride's metal and 0.1 ± 0.2 from an O beside a vacancy. Beside a charged defect that was alone, with no free carriers, the shifts would be roughly 0.2 eV higher for each positive charge and lower for each negative one, which can be 100% of them, and that isn't added. The few drawn atoms leave the zero of the shifts with a hole unsure by about 0.04 eV, or 8% of a shift of 0.5 eV. In five defects' cells, a cutoff of 600 eV or four k-points moved r²SCAN's shifts by at most 0.01 eV, or 2% of their mean size. Between gases, such shifts were within about 5% of those of PySCF with all electrons, though each metal had only two or three gases. No larger cell was tried, and no second code has repeated a film.", "lab_check": "Against hydroxyls' measured O 1s shifts in eight crystalline hydroxides and oxyhydroxides, r²SCAN's were 14% (0.16 eV) off on average, mostly too small, which passes our bar of 25%. LAK's and HSE06's were 12% off. In amorphous InGaZnO₄, ZnGa₂O₄ and ZnAl₂O₄, seven separations of O 1s from a metal's line, less the same in that metal's own oxide, were 92% (0.23 eV) off in r²SCAN, which misses that bar, though the sources themselves scatter by 0.1 to 0.3 eV. The shifts of metal–metal bonds in GaSe and InSe had the right sign and were 33% too small, but are too few for a test. No shift at a vacancy or a hydride was checked.", "series": "XPS shifts: oxygen vacancies in amorphous In–Zn oxide (In:Zn = 1:2)", "cell": {"name": "cell 7, site 103", "atoms_with_no_defect": "In24 Zn48 O84", "side_Å": 12.44, "film's_density_g/cm³": 6.17}, "charge": "+2", "metals_about_the_vacant_site_in_the_perfect_film": "In2Zn2", "atoms_within_4_Å_of_the_defect_or_described_below,_by_their_numbers_in_this_cell,_xyz_in_Å": "the vacant site: 0.00 0.00 0.00; O 79: -0.52 0.50 1.39; O 88: 1.27 -0.59 -0.92; Zn 51: -0.59 -1.10 -1.42; In 8: 1.07 -1.22 1.08; Zn 26: 1.15 1.48 -0.66; O 124: -0.58 1.95 -1.35; In 4: -1.93 1.52 0.14; O 141: -2.31 -0.42 -0.97; Zn 33: 0.83 1.79 2.27; O 118: 2.39 0.12 1.85; Zn 30: -1.46 -0.69 2.69; O 82: -0.20 -2.20 2.37; O 119: 1.43 2.89 0.70; O 87: -0.26 -0.55 -3.29; O 136: -0.38 -3.11 -1.71; O 129: 2.60 1.56 -1.97; In 13: 2.00 -0.29 -3.02; O 104: 1.88 -3.11 0.39; Zn 68: -3.30 -1.62 0.28; Zn 39: 1.52 -3.28 -1.52", "atoms": [{"line": "O 1s of atom 88", "is": "the most changed O within 4 Å", "neighbours_(and_how_many_O_each_metal_has)": "Zn at 1.99 Å (4 O), Zn at 2.09 Å (4 O), In at 2.10 Å (5 O), In at 2.25 Å (6 O)", "from_the_defect_Å": 1.68, "in_the_perfect_film": "Zn at 1.90 Å (5 O), Zn at 1.99 Å (5 O), In at 2.12 Å (6 O), In at 2.27 Å (5 O)", "moved_from_there_Å": 1.19, "initial-state_shift_in_r²SCAN_eV": 0.61, "of_which_the_change_from_the_perfect_film_eV": 0.7, "shift_with_the_hole_eV": {"r²SCAN": 0.48, "LAK": 0.49, "HSE06": 0.54}}, {"line": "In 3d of atom 8", "is": "the most changed metal within 4 Å", "neighbours": "O at 2.03, 2.06, 2.10, 2.17 and 2.36 Å; nearest metal Zn at 3.00 Å", "from_the_defect_Å": 1.95, "in_the_perfect_film": "O at 2.02, 2.05, 2.11, 2.12 and 2.27 Å; nearest metal Zn at 3.04 Å", "moved_from_there_Å": 0.27, "initial-state_shift_in_r²SCAN_eV": 0.26, "of_which_the_change_from_the_perfect_film_eV": 0.58, "shift_with_the_hole_eV": {"r²SCAN": 0.35, "LAK": 0.32, "HSE06": 0.36}}], "other_atoms_within_4_Å": {"columns": "the atom (and its neighbours), its distance from the defect in Å, its initial-state shift in r²SCAN, and the change in that from the perfect film, in eV", "rows": ["O 79 (In2Zn2, was InZn3) 1.57 0.36 0.69", "Zn 51 (4 O) 1.89 0.39 0.36", "Zn 26 (4 O) 1.99 0.01 0.12", "O 124 (In2Zn, was In2Zn2) 2.44 -0.42 -0.22", "In 4 (5 O, was 6 O) 2.46 0.23 0.19", "O 141 (In2Zn2) 2.54 0.52 0.21", "Zn 33 (5 O, was 4 O) 3.01 -0.15 -0.31", "O 118 (In2Zn2, was In2Zn) 3.03 -0.04 0.29", "Zn 30 (4 O) 3.14 -0.24 0.20", "O 82 (In2Zn) 3.24 0.13 0.22", "O 119 (InZn3) 3.30 0.31 -0.02", "O 87 (In2Zn2) 3.35 0.11 0.08", "O 136 (InZn3) 3.57 0.45 -0.01", "O 129 (In3Zn) 3.62 0.06 0.01", "In 13 (6 O) 3.64 0.48 0.58", "O 104 (In2Zn2) 3.66 0.71 0.32", "Zn 68 (4 O) 3.68 0.11 -0.22", "Zn 39 (4 O, was 5 O) 3.92 0.41 0.42"]}, "initial-state_shifts_in_r²SCAN_of_the_cell's_83_O": {"mean_change_from_the_perfect_film_of_the_11_within_4_Å_eV": 0.21, "greatest_eV": {"here": 0.71, "at_the_same_sites_in_the_perfect_film": 0.58}, "number_over_+0.8_eV": {"here": 0, "at_the_same_sites_in_the_perfect_film": 0}}, "rough_addition_to_the_shifts_beside_the_defect_if_it_were_alone,_with_no_background_or_free_carriers,_as_a_point_charge_in_the_film's_calculated_static_permittivity_eV": 0.38, "mean_seconds_for_one_hole_on_16_vCPUs,_with_the_last_two_starting_from_r²SCAN's_orbitals": {"the start in PBEsol": 154, "r²SCAN": 266, "LAK": 304, "HSE06": 1644}, "run_times": ["r²SCAN ground state, with core levels and field gradients, in VASP, 2 runs (155 to 156 atoms): 590 to 685 s each on 16 vCPUs (AMD EPYC).", "single points with a core hole in r²SCAN, then LAK, then HSE06, in VASP, 2 runs (155 atoms): 2,217 to 2,519 s each on 16 vCPUs (AMD EPYC, Intel Xeon).", "LAK ground state, with core levels and field gradients, in VASP (155 atoms): 755 s on 16 vCPUs (AMD EPYC).", "HSE06 ground state, with core levels and field gradients, in VASP (155 atoms): 2,929 s on 16 vCPUs (AMD EPYC)."]}